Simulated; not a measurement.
{"formula": "Ga3AlN4", "space_group": "Cm", "property": "point defect", "of": {"defect": "interstitial N"}, "method": {"name": "HSE06 supercell at one k-point, with the atoms held where r²SCAN left them after a search in PBEsol, and corrected for its size", "program": "VASP 6.6.1, with our DFT code for the band gap and the permittivities, and pydefect 0.10.1 for the correction", "known_error": "This sort of defect wasn't checked systematically, but donors' levels deeper than 0.1 eV were 0.3 eV from measured ones on average, and anion vacancies' 0.5 eV."}, "notes": ["Charges from +3 to −3 were calculated, in a supercell of 72 atoms whose images lie 9.5 Å apart. There, at one mean-value k-point, away from Γ, VASP relaxed 24 defect structures with PBEsol, and then, with r²SCAN, the best at each charge that the defect held. A relaxation stops, often at its first step in the second functional, once it is predicted to gain under 4 meV more in the first or 8 meV in the second, and that gain is counted. One that runs out of steps may have up to 50 meV left. The size correction (after Kumagai and Oba) uses a static permittivity of 9.0 to 10.1 by axis.", "Each charge's spin was chosen in PBEsol, at a k-point that splits degenerate levels, so a higher one may be the true one. Only its likeliest places were calculated, so a lower one may have been missed. Only the nearest neighbours are listed, so longer bonds may be left out.", "The remaining notes are on the crystal's structure and ground state.", "The gap in r²SCAN is typically 20 to 30% too narrow, by our tests."], "caution": "Some of these results are doubtful; see the notes after them.", "values": {"host_band_gap_eV": 3.73, "stable_charges": [2, 1, 0, -1], "transition_levels": [{"charges": "+2/+1", "above_valence_band_eV": 0.21, "below_conduction_band_eV": 3.52}, {"charges": "+1/0", "above_valence_band_eV": 2.05, "below_conduction_band_eV": 1.68}, {"charges": "0/-1", "above_valence_band_eV": 2.69, "below_conduction_band_eV": 1.04}]}, "structure": {"cell": {"a": 11.647, "b": 3.164, "c": 5.477, "beta": 118.05}, "sites": [["Ga", "2a", 0, 0, 0], ["Ga", "2a", 0.2487, 0, 0.5817], ["Ga", "2a", 0.498, 0, 0.4964], ["Al", "2a", 0.7482, 0, 0.0808], ["N", "2a", 0.1908, 0, 0.1837], ["N", "2a", 0.4379, 0, 0.7712], ["N", "2a", 0.6879, 0, 0.6937], ["N", "2a", 0.9332, 0, 0.2651]], "relaxed_in": "r²SCAN", "starting_structure": "an ordered model of a disordered alloy, made by putting other elements into a structure from the Materials Project or the Crystallography Open Database and relaxing it with the learned potential PET-OMat"}, "ground_state": {"method": "r²SCAN", "program": "our DFT code", "energy_above_hull_meV_per_atom": 4, "magnetic_order": "none"}, "notes_on_the_results": {"notes": ["VASP then ran HSE06 on five of the defect's structures and on the perfect cell, with the atoms held. Those are the states that were stable in r²SCAN or might become so, and the hybrid hasn't tested any other charge. The valence-band top is the perfect cell's highest level, moved by r²SCAN's step from its k-point to the true top, and the gap of 3.7 eV is HSE06's by our DFT code.", "As the Fermi level rises through the gap, the defect's charge goes from +2 to +1, then 0, then −1. (+2/+1) lies 0.21 eV above the valence-band top and 3.52 eV below the conduction-band bottom. (+1/0) lies 2.05 eV above the valence-band top and 1.68 eV below the conduction-band bottom. (0/−1) lies 2.69 eV above the valence-band top and 1.04 eV below the conduction-band bottom.", "Counting from the valence-band top, the study from r²SCAN's energies, in the same gap, has (+2/+1) at 0.35 eV; (+1/0) at 2.10 eV; (0/−1) at 2.72 eV.", "At a charge of −1, it has 1 N at 1.46 Å. At a charge of 0, with one unpaired electron and 54% of the atoms' spin on one N, it has 1 N at 1.37 Å. At a charge of +1, with two unpaired electrons and 77% of the atoms' spin on two N, it has 1 N at 1.29 Å. At a charge of +2, with one unpaired electron and 76% of the atoms' spin on two N, it has 1 N at 1.23 Å.", "At a charge of +2, HSE06 leaves a force of 3.2 eV/Å, net of any in the perfect cell, on an atom, so that state might gain up to some tenths of an eV by relaxing.", "That near the valence-band top, and at so high a charge, (+2/+1) may not lie in the gap at all, given the error of the correction for the cell's size.", "HSE06 often makes so wide a gap too narrow, by a few tenths of an eV or, in the widest, by over 2 eV, so levels may lie further from one edge or both than is given, and one just inside the true gap may be missed.", "Another form of this crystal is 1 meV per atom lower, so this one may be unstable to a distortion that this supercell can't hold."]}, "run_times": {"this_property": ["Our DFT code, r²SCAN single point (8 atoms, 120 k-points): 7 s on 4 vCPUs (AMD EPYC).", "Our DFT code, HSE06 single point (8 atoms, 135 k-points): 28 s on 16 vCPUs (AMD EPYC).", "Our DFT code, r²SCAN single point with band energies (8 atoms, 243 k-points, bands at 4 k-points): 7 s on 4 vCPUs (AMD EPYC).", "Our DFT code, r²SCAN DFPT Γ-point phonons, permittivity and Born charges with their ground state (8 atoms, 200 k-points, further k-points of its own for the field's response): 19 s on 16 vCPUs (AMD EPYC).", "pydefect, finite-size charge corrections, 32 runs: 2 to 4 s each on 4 vCPUs, summing to 82 s.", "Its runs, timed or not, include those on the perfect crystal, and the semilocal search for the defect's structures."]}}